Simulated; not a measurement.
{"material": "amorphous Ho₂Mg₂O₅ on monolayer MoSe₂", "family": "amorphous insulators on monolayer channels", "design": {"channel": "MoSe2", "host": "Mg", "guest": "Ho", "share": 0.5, "nitrogen": 0}, "what": "one periodic stack of amorphous Ho₂Mg₂O₅ and monolayer MoSe₂, with two interfaces", "formula": "Ho30Mg30Mo12H8O79Se24", "method": "A stack is periodic, with one perfect trigonal prismatic sheet of 12 formula units between the two faces of a film of the insulator. The film was melted and quenched alone by the learned potential PET-MAD, with every mass set to 25 u, and four hydrogens on each face, which extra anions balance (two H₂O in an oxide). Restraints kept it within 21 Å, the anions apart, and each hydrogen on an anion near its face. That potential, with D3's dispersion, laid the sheet on the film and set the stack's height. Then r²SCAN+rVV10 relaxed its atoms for up to about eight steps at Γ, and r²SCAN at one other k-point lined up the sheet and the film's middle by the potentials at their atoms. The insulator's edges are medians over 6 cells of the glass alone, which PET-MAD quenched and r²SCAN relaxed. They are from PBE0 with 1/ε∞ of exact exchange, in one snapshot of PET-MAD's zero-point and 300 K vibrations. The sheet is cut from the 2H crystal, as r²SCAN+rVV10 relaxes that. Its edges are the free sheet's in HSE06, each moved as spin–orbit coupling moves r²SCAN's. The code is our DFT code, but for the crystal, the spin–orbit shifts and the glass's ε∞, which are VASP's.", "check_against_measurements": {"summary": "This method failed its check, against 20 barriers for holes by photoemission on MoS₂ and WS₂ of one or more layers. A change of insulator was 1.31 eV off (root mean square), where 0.5 was allowed and predicting no change gives 1.28. The values were 1.0 eV off, and the worst, one each of TiO₂ and ZnO, 2.5 eV. Three changes of channel on silica were 0.95 eV off, against 0.57. Six conduction edges by internal photoemission were from 0.4 eV too low to 1.4 eV too high. These figures are from before hydrogen was tethered to the anions in the melt. The channel's gap, which the barrier for electrons subtracts, is unchecked, as are the density, the permittivity and the bonds.", "properties": {}}, "known_limit": "Where our DFT code holds a lanthanide's 4f shell in the core, it uses pslibrary's PAW files with an added f projector. That projector was set by agreement with VASP, so a repeat in VASP isn't wholly independent.", "caveats": ["The barriers rest on the dipoles of the film's faces, which the potential and the assumed amount of hydrogen set, and the standard errors leave that out. The potential feels no long-range field, and nothing keeps a film unpolarised. So a stack's barriers are for the film's middle, between faces whose own can differ by 2 eV. An insulator that is grown on a sheet may meet it quite differently, and its screening of the sheet's gap isn't included.", "A stack has a gap if r²SCAN gives it over 0.3 eV at its one k-point. The others are averaged in, and the mean is unsound if they are the majority.", "The learned potential treated Ho as Y. DFT has Ho with its 4f shell in the core, so the edges leave out any 4f levels.", "By our own rule, a cell is partly crystallised if its cations' strongest Bragg peak is over half a perfect crystal's. Glassy ones have 0.15 to 0.4 of it, and some lie between.", "The hybrid's gaps of these glasses can miss those of real films by about 2 eV either way. Silica's is 9.9 eV against a measured 8.9 (Afanas'ev and Stesmans, 2000).", "The quick quench leaves defects in some films, such as molecules of water, or silicon with under four anions."], "this_stack": {"electron_barrier_ev": 3.368, "hole_barrier_ev": 0.565, "r2scan_gap_at_one_k_point_ev": 0.904}, "mean_of_all_stacks": {"electron_barrier_ev": 3.032, "hole_barrier_ev": 0.902, "percent_with_a_gap": 100.0}, "partly_crystallised": false, "strongest_bragg_peak_of_the_cations": 0.248, "closest_pair_across_without_hydrogen": {"atoms": "Se–O", "angstrom": 3.13}, "hydrogens_on_no_anion": 0, "oxygens_with_two_or_more_hydrogens": 0, "quench_ps": 14.4, "structure_from_learned_potential": {"lattice_angstrom": [[11.46, 0.0, 0.0], [-5.73, 9.924, 0.0], [0.0, 0.0, 25.986]], "sites_fractional": [["Mo", 0.1594, 0.6698, 0.0685], ["Se", 0.8265, 0.3388, 0.0042], ["Se", 0.8273, 0.3381, 0.1317], ["Mo", 0.3287, 0.0049, 0.0671], ["Se", 0.9934, 0.6697, 0.0041], ["Se", 0.9939, 0.6722, 0.1319], ["Mo", 0.1595, 0.1709, 0.0675], ["Se", 0.8252, 0.8362, 0.0043], ["Se", 0.83, 0.8405, 0.1317], ["Mo", 0.3255, 0.505, 0.07], ["Se", 0.9936, 0.1719, 0.0036], ["Se", 0.9916, 0.1727, 0.1297], ["Mo", 0.4951, 0.8381, 0.0689], ["Se", 0.1622, 0.5055, 0.0045], ["Se", 0.1578, 0.504, 0.1329], ["Mo", 0.4947, 0.3387, 0.0689], ["Se", 0.1611, 0.0046, 0.0032], ["Se", 0.1616, 0.0028, 0.1298], ["Mo", 0.6614, 0.671, 0.0694], ["Se", 0.3285, 0.3417, 0.0065], ["Se", 0.3253, 0.3359, 0.1324], ["Mo", 0.8264, 0.0046, 0.0673], ["Se", 0.4933, 0.6688, 0.0068], ["Se", 0.4943, 0.6721, 0.133], ["Mo", 0.6608, 0.1719, 0.0679], ["Se", 0.3277, 0.8353, 0.0054], ["Se", 0.3271, 0.8385, 0.1317], ["Mo", 0.8273, 0.5051, 0.0685], ["Se", 0.4948, 0.1735, 0.0041], ["Se", 0.4933, 0.1703, 0.1317], ["Mo", 0.9935, 0.8368, 0.0672], ["Se", 0.6604, 0.505, 0.005], ["Se", 0.661, 0.5042, 0.1329], ["Mo", 0.994, 0.3398, 0.0675], ["Se", 0.6591, 0.0042, 0.0041], ["Se", 0.6614, 0.0062, 0.1316], ["O", 0.8229, 0.1541, 0.363], ["Mg", 0.2077, 0.0878, 0.339], ["Ho", 0.0691, 0.6934, 0.6597], ["O", 0.7548, 0.6885, 0.7716], ["Ho", 0.0918, 0.5649, 0.533], ["O", 0.7646, 0.3897, 0.7735], ["Ho", 0.4599, 0.3698, 0.8344], ["Ho", 0.9083, 0.0242, 0.3907], ["O", 0.2696, 0.959, 0.3202], ["O", 0.555, 0.8245, 0.565], ["O", 0.2981, 0.7518, 0.5272], ["O", 0.2985, 0.4417, 0.6434], ["Ho", 0.2556, 0.0483, 0.8562], ["O", 0.0216, 0.5757, 0.8037], ["Mg", 0.1959, 0.5061, 0.6802], ["O", 0.6714, 0.9994, 0.4556], ["O", 0.3896, 0.1232, 0.6961], ["Mg", 0.0921, 0.7981, 0.3092], ["Mg", 0.9342, 0.9559, 0.2584], ["Mg", 0.3421, 0.5982, 0.78], ["O", 0.3096, 0.2779, 0.4987], ["Mg", 0.8129, 0.7144, 0.3403], ["O", 0.5459, 0.1462, 0.3967], ["O", 0.3116, 0.2407, 0.8961], ["Mg", 0.9129, 0.3138, 0.4128], ["Mg", 0.8202, 0.4536, 0.7057], ["O", 0.6475, 0.5502, 0.3565], ["Mg", 0.153, 0.9224, 0.5857], ["Ho", 0.3865, 0.319, 0.673], ["Ho", 0.2116, 0.3901, 0.4309], ["Ho", 0.4261, 0.4602, 0.3277], ["O", 0.0257, 0.0562, 0.321], ["O", 0.7397, 0.5987, 0.5326], ["O", 0.5627, 0.6906, 0.4683], ["Mg", 0.2753, 0.8852, 0.491], ["O", 0.0359, 0.3484, 0.569], ["Mg", 0.7936, 0.4526, 0.498], ["O", 0.9236, 0.7786, 0.2702], ["Mg", 0.5853, 0.6798, 0.3963], ["O", 0.3573, 0.9346, 0.8853], ["Ho", 0.6942, 0.4854, 0.6099], ["Ho", 0.986, 0.0451, 0.6372], ["O", 0.7331, 0.8396, 0.6475], ["O", 0.0953, 0.1107, 0.229], ["O", 0.7527, 0.9476, 0.2528], ["O", 0.8252, 0.3025, 0.4759], ["O", 0.4634, 0.6807, 0.7181], ["Ho", 0.6168, 0.1445, 0.4907], ["O", 0.1584, 0.6724, 0.3093], ["Ho", 0.5087, 0.6652, 0.6332], ["O", 0.9686, 0.6032, 0.4766], ["Mg", 0.9399, 0.7199, 0.5242], ["Ho", 0.7565, 0.1528, 0.2833], ["O", 0.4415, 0.6765, 0.3542], ["Mg", 0.5004, 0.1269, 0.6341], ["Ho", 0.5363, 0.4956, 0.4936], ["O", 0.8982, 0.8993, 0.4571], ["O", 0.8972, 0.0354, 0.5505], ["O", 0.9798, 0.7506, 0.3714], ["O", 0.4186, 0.4388, 0.4137], ["O", 0.9281, 0.212, 0.7684], ["Ho", 0.4063, 0.8434, 0.7109], ["Ho", 0.9405, 0.9397, 0.8077], ["Ho", 0.5212, 0.9286, 0.8357], ["O", 0.6517, 0.5108, 0.8643], ["O", 0.5421, 0.9548, 0.3225], ["O", 0.2163, 0.8043, 0.4213], ["O", 0.6126, 0.3601, 0.4617], ["O", 0.8456, 0.1186, 0.6571], ["O", 0.4526, 0.5442, 0.5593], ["O", 0.9268, 0.954, 0.7269], ["O", 0.9962, 0.468, 0.6851], ["O", 0.5777, 0.027, 0.7596], ["Ho", 0.7734, 0.0361, 0.7352], ["O", 0.5291, 0.9661, 0.6479], ["Mg", 0.8982, 0.2071, 0.5196], ["Mg", 0.6893, 0.9812, 0.6115], ["O", 0.0554, 0.894, 0.6525], ["Mg", 0.356, 0.1603, 0.5516], ["O", 0.5368, 0.793, 0.8945], ["Ho", 0.72, 0.8757, 0.5051], ["O", 0.1833, 0.4444, 0.7529], ["O", 0.3457, 0.9984, 0.5881], ["O", 0.7378, 0.8343, 0.3564], ["Mg", 0.0291, 0.6178, 0.4056], ["O", 0.8711, 0.7812, 0.873], ["Ho", 0.8334, 0.5742, 0.8177], ["Ho", 0.392, 0.2117, 0.4297], ["O", 0.1444, 0.1234, 0.8017], ["O", 0.4427, 0.1625, 0.8203], ["O", 0.5346, 0.6312, 0.2663], ["O", 0.8506, 0.615, 0.6725], ["O", 0.7224, 0.9124, 0.8147], ["O", 0.0101, 0.2072, 0.4525], ["O", 0.0639, 0.7182, 0.5786], ["Ho", 0.0657, 0.4611, 0.3191], ["O", 0.7183, 0.14, 0.5632], ["O", 0.5787, 0.5376, 0.6661], ["O", 0.4662, 0.5595, 0.8138], ["Mg", 0.5621, 0.5748, 0.7413], ["O", 0.2406, 0.4997, 0.5009], ["O", 0.3994, 0.2456, 0.3404], ["Mg", 0.8209, 0.7658, 0.6944], ["Mg", 0.0759, 0.8722, 0.428], ["Ho", 0.2432, 0.3697, 0.5656], ["O", 0.683, 0.2996, 0.6664], ["O", 0.1679, 0.1211, 0.5788], ["Mg", 0.3888, 0.8502, 0.5914], ["O", 0.6397, 0.2452, 0.296], ["O", 0.0998, 0.4815, 0.4032], ["Ho", 0.3322, 0.7974, 0.3559], ["Ho", 0.8581, 0.3, 0.6214], ["O", 0.8467, 0.4475, 0.571], ["Ho", 0.1756, 0.0031, 0.7238], ["Ho", 0.6721, 0.3696, 0.3659], ["O", 0.1637, 0.1803, 0.6914], ["Mg", 0.4146, 0.6744, 0.5163], ["Ho", 0.647, 0.7068, 0.8518], ["Ho", 0.0753, 0.074, 0.4994], ["Mg", 0.6362, 0.0406, 0.3873], ["O", 0.8826, 0.4423, 0.364], ["Mg", 0.1694, 0.7528, 0.7934], ["O", 0.2034, 0.3697, 0.3283], ["Mg", 0.4623, 0.1051, 0.3219], ["O", 0.4885, 0.2948, 0.5987], ["O", 0.28, 0.6927, 0.6445], ["O", 0.1657, 0.0733, 0.4144], ["O", 0.9618, 0.2911, 0.2657], ["Ho", 0.5645, 0.2179, 0.7501], ["Mg", 0.086, 0.2271, 0.281], ["O", 0.1073, 0.8992, 0.5071], ["Mg", 0.9949, 0.411, 0.768], ["O", 0.2049, 0.821, 0.7216], ["O", 0.4872, 0.3736, 0.7502], ["O", 0.4011, 0.0824, 0.4901], ["O", 0.3522, 0.7706, 0.797], ["Mg", 0.5935, 0.8068, 0.3044], ["Mg", 0.1123, 0.2443, 0.7548], ["O", 0.1056, 0.881, 0.807], ["H", 0.1202, 0.1339, 0.1937], ["H", 0.5581, 0.6227, 0.2316], ["H", 0.7223, 0.9316, 0.2174], ["H", 0.8926, 0.7191, 0.241], ["H", 0.8935, 0.7826, 0.9087], ["H", 0.2626, 0.2651, 0.9195], ["H", 0.3286, 0.8767, 0.9151], ["H", 0.4689, 0.7457, 0.9202]]}, "structure_after_r2scan": {"lattice_angstrom": [[11.46, 0.0, 0.0], [-5.73, 9.924, 0.0], [0.0, 0.0, 25.986]], "sites_fractional": [["Mo", 0.0849, 0.6329, 0.0622], ["Se", 0.7515, 0.3002, 0.9978], ["Se", 0.7524, 0.3012, 0.126], ["Mo", 0.2533, 0.9672, 0.0614], ["Se", 0.9185, 0.6322, 0.9973], ["Se", 0.918, 0.6342, 0.1255], ["Mo", 0.0849, 0.1332, 0.0617], ["Se", 0.75, 0.7994, 0.9975], ["Se", 0.7533, 0.8004, 0.1253], ["Mo", 0.2513, 0.4674, 0.0626], ["Se", 0.9185, 0.134, 0.9976], ["Se", 0.9167, 0.1338, 0.1251], ["Mo", 0.4195, 0.8004, 0.0623], ["Se", 0.0857, 0.4672, 0.9981], ["Se", 0.0843, 0.4666, 0.1266], ["Mo", 0.4192, 0.3004, 0.0621], ["Se", 0.0873, 0.9683, 0.997], ["Se", 0.0854, 0.9646, 0.1246], ["Mo", 0.585, 0.6324, 0.0619], ["Se", 0.2521, 0.3014, 0.9987], ["Se", 0.2525, 0.3007, 0.1258], ["Mo", 0.7514, 0.9669, 0.0614], ["Se", 0.4176, 0.6323, 0.9986], ["Se", 0.4194, 0.6338, 0.1264], ["Mo", 0.5854, 0.1341, 0.0623], ["Se", 0.2519, 0.7984, 0.9986], ["Se", 0.2523, 0.8005, 0.126], ["Mo", 0.7512, 0.467, 0.0616], ["Se", 0.4201, 0.1348, 0.9977], ["Se", 0.4183, 0.1332, 0.1261], ["Mo", 0.9189, 0.7999, 0.0607], ["Se", 0.5843, 0.4659, 0.9974], ["Se", 0.5856, 0.4668, 0.1262], ["Mo", 0.9186, 0.301, 0.0618], ["Se", 0.5848, 0.968, 0.998], ["Se", 0.586, 0.9673, 0.1262], ["O", 0.8409, 0.1579, 0.3675], ["Mg", 0.2295, 0.0975, 0.343], ["Ho", 0.0864, 0.6967, 0.6609], ["O", 0.7804, 0.7129, 0.7752], ["Ho", 0.11, 0.5702, 0.537], ["O", 0.729, 0.4205, 0.7856], ["Ho", 0.53, 0.3906, 0.832], ["Ho", 0.934, 0.0356, 0.3934], ["O", 0.2893, 0.9678, 0.3231], ["O", 0.5725, 0.8315, 0.5665], ["O", 0.3135, 0.7553, 0.5289], ["O", 0.3222, 0.4508, 0.6439], ["Ho", 0.2766, 0.062, 0.851], ["O", 0.0134, 0.5728, 0.787], ["Mg", 0.2224, 0.5166, 0.6796], ["O", 0.6836, 0.0076, 0.4611], ["O", 0.4053, 0.1284, 0.6953], ["Mg", 0.1114, 0.8065, 0.3127], ["Mg", 0.9398, 0.9604, 0.2649], ["Mg", 0.3758, 0.61, 0.7808], ["O", 0.329, 0.2878, 0.501], ["Mg", 0.8317, 0.7206, 0.3439], ["O", 0.5673, 0.1579, 0.4], ["O", 0.3553, 0.2645, 0.8875], ["Mg", 0.9339, 0.3201, 0.4169], ["Mg", 0.8478, 0.4762, 0.7218], ["O", 0.6671, 0.5566, 0.3593], ["Mg", 0.169, 0.9307, 0.5878], ["Ho", 0.4046, 0.3256, 0.6719], ["Ho", 0.2311, 0.3974, 0.4346], ["Ho", 0.4453, 0.4673, 0.3325], ["O", 0.0499, 0.0669, 0.3225], ["O", 0.7579, 0.5984, 0.5373], ["O", 0.5878, 0.6992, 0.4715], ["Mg", 0.2929, 0.8931, 0.4944], ["O", 0.056, 0.3567, 0.5739], ["Mg", 0.8128, 0.459, 0.5027], ["O", 0.9413, 0.7878, 0.2726], ["Mg", 0.6071, 0.6902, 0.3992], ["O", 0.3604, 0.9386, 0.8865], ["Ho", 0.7195, 0.4902, 0.6157], ["Ho", 0.0021, 0.0555, 0.6374], ["O", 0.7576, 0.8461, 0.6437], ["O", 0.0792, 0.1116, 0.2252], ["O", 0.7623, 0.9577, 0.2552], ["O", 0.843, 0.3099, 0.4792], ["O", 0.492, 0.6956, 0.7188], ["Ho", 0.6344, 0.1557, 0.4943], ["O", 0.1781, 0.6805, 0.3121], ["Ho", 0.5356, 0.6745, 0.6334], ["O", 0.9891, 0.6086, 0.4805], ["Mg", 0.9578, 0.7247, 0.5277], ["Ho", 0.7747, 0.1611, 0.29], ["O", 0.461, 0.6858, 0.358], ["Mg", 0.5146, 0.1273, 0.6327], ["Ho", 0.5583, 0.5049, 0.4972], ["O", 0.9145, 0.9111, 0.4593], ["O", 0.9159, 0.0478, 0.5525], ["O", 0.9987, 0.7582, 0.3746], ["O", 0.4384, 0.4479, 0.4169], ["O", 0.9566, 0.2263, 0.7688], ["Ho", 0.425, 0.8494, 0.7105], ["Ho", 0.9562, 0.95, 0.8068], ["Ho", 0.5266, 0.9486, 0.8338], ["O", 0.6941, 0.5533, 0.8738], ["O", 0.5598, 0.9638, 0.3268], ["O", 0.2357, 0.8129, 0.4235], ["O", 0.6316, 0.3678, 0.4646], ["O", 0.8619, 0.126, 0.6592], ["O", 0.4707, 0.5508, 0.5611], ["O", 0.9438, 0.9688, 0.7264], ["O", 0.0213, 0.4748, 0.6871], ["O", 0.5949, 0.0356, 0.7578], ["Ho", 0.7944, 0.0503, 0.7374], ["O", 0.5455, 0.9724, 0.6488], ["Mg", 0.9149, 0.2174, 0.5247], ["Mg", 0.707, 0.9918, 0.6128], ["O", 0.0669, 0.8999, 0.654], ["Mg", 0.3746, 0.1695, 0.5531], ["O", 0.5436, 0.8066, 0.8908], ["Ho", 0.7381, 0.8872, 0.5077], ["O", 0.2176, 0.4567, 0.7531], ["O", 0.3611, 0.0023, 0.5879], ["O", 0.7618, 0.8459, 0.3572], ["Mg", 0.0488, 0.624, 0.4094], ["O", 0.8905, 0.8197, 0.8774], ["Ho", 0.8631, 0.6159, 0.822], ["Ho", 0.4127, 0.2235, 0.4329], ["O", 0.163, 0.1236, 0.7993], ["O", 0.4716, 0.1539, 0.821], ["O", 0.5507, 0.6382, 0.2694], ["O", 0.8729, 0.6233, 0.678], ["O", 0.7452, 0.9331, 0.815], ["O", 0.0299, 0.2161, 0.4544], ["O", 0.0853, 0.7274, 0.5811], ["Ho", 0.086, 0.4696, 0.3227], ["O", 0.733, 0.1537, 0.5678], ["O", 0.5988, 0.5427, 0.6672], ["O", 0.4986, 0.5651, 0.8145], ["Mg", 0.5863, 0.5808, 0.7412], ["O", 0.2562, 0.5046, 0.5035], ["O", 0.4187, 0.2554, 0.3439], ["Mg", 0.8497, 0.7825, 0.6924], ["Mg", 0.0959, 0.8814, 0.4308], ["Ho", 0.2608, 0.3769, 0.5671], ["O", 0.7164, 0.32, 0.6765], ["O", 0.1871, 0.1309, 0.5805], ["Mg", 0.4059, 0.8542, 0.5922], ["O", 0.6601, 0.2551, 0.2997], ["O", 0.1212, 0.4882, 0.4054], ["Ho", 0.3505, 0.8049, 0.3589], ["Ho", 0.8812, 0.3132, 0.6278], ["O", 0.8741, 0.4585, 0.5762], ["Ho", 0.1905, 0.0101, 0.7216], ["Ho", 0.6931, 0.3776, 0.3705], ["O", 0.1829, 0.1876, 0.69], ["Mg", 0.433, 0.6807, 0.5179], ["Ho", 0.6667, 0.7308, 0.8514], ["Ho", 0.0921, 0.0828, 0.5017], ["Mg", 0.6535, 0.0478, 0.3921], ["O", 0.9024, 0.4473, 0.3667], ["Mg", 0.1773, 0.7524, 0.7882], ["O", 0.2243, 0.3796, 0.3288], ["Mg", 0.483, 0.1143, 0.3262], ["O", 0.5152, 0.2993, 0.6011], ["O", 0.2989, 0.7002, 0.6465], ["O", 0.1827, 0.0829, 0.4173], ["O", 0.9771, 0.2994, 0.2697], ["Ho", 0.578, 0.2236, 0.7463], ["Mg", 0.1031, 0.2351, 0.2824], ["O", 0.1217, 0.9068, 0.5093], ["Mg", 0.0362, 0.422, 0.7631], ["O", 0.2251, 0.8333, 0.7199], ["O", 0.4863, 0.3702, 0.7496], ["O", 0.4184, 0.0915, 0.4915], ["O", 0.3638, 0.7759, 0.7975], ["Mg", 0.6094, 0.8148, 0.308], ["Mg", 0.1424, 0.2541, 0.7544], ["O", 0.1088, 0.8729, 0.8094], ["H", 0.0721, 0.137, 0.1908], ["H", 0.5885, 0.6302, 0.2375], ["H", 0.731, 0.9387, 0.2201], ["H", 0.9099, 0.7266, 0.2438], ["H", 0.9032, 0.7923, 0.9107], ["H", 0.2962, 0.2996, 0.8944], ["H", 0.3088, 0.8543, 0.9042], ["H", 0.4609, 0.7471, 0.9083]]}, "definitions": "The barrier for holes is the channel's valence edge less the insulator's, and that for electrons is the insulator's conduction edge less the channel's. By our own rule, the glass's valence edge passes over one filled level for every 20 anions, which in oxides usually puts it 0.2 to 0.7 eV under the highest, and with nitrogen can put it further. Its conduction edge passes over up to as many empty levels that are spread over fewer than ten atoms.", "run_times": ["r²SCAN and HSE06 on the channel in our DFT code, 2 runs (3 to 12 atoms): 10 to 58 s each on 16 vCPUs (AMD EPYC).", "melt, quench and vibrations of the glass with PET-MAD, 6 runs (108 atoms): 974 to 2,386 s each on 4 vCPUs (AMD EPYC, Intel Xeon).", "r²SCAN relaxation of the glass in our DFT code, 6 runs (108 atoms): 104 to 237 s each on 16 vCPUs (AMD EPYC).", "levels of the glass in our DFT code, once with HSE06 and twice with dielectric-dependent PBE0, 6 runs (108 atoms): 249 to 486 s each on 16 vCPUs (AMD EPYC, Intel Xeon).", "melt and quench of the film with PET-MAD, 16 runs (147 atoms): 894 to 2,949 s each on 4 vCPUs (AMD EPYC, Intel Xeon).", "relaxation of the sheet on the film with PET-MAD and D3, 16 runs (183 atoms): 288 to 731 s each on 4 vCPUs (AMD EPYC, Intel Xeon).", "r²SCAN+rVV10 relaxation of the stack in our DFT code, 16 runs (183 atoms): 102 to 398 s each on 16 vCPUs (AMD EPYC, Intel Xeon)."]}